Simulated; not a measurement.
{"formula": "K3Cu2HP4O14", "space_group": "P-1", "property": "relaxed structure and formation energy", "method": {"name": "r²SCAN+U (U = 3 eV on Cu)", "program": "dft", "known_error": "On oxides, oxysalts and halides of mono- and divalent Cu in our tests, each left out of the fit of its elements' energies, it missed measured formation enthalpies by 0.02 eV per atom on average. Its competing phases and elements may have used one too. Put on one zero, their energies agreed within 0.13 meV per atom in nine of ten, but about one magnetic run in fifty ended in another state."}, "notes": ["A learned potential took the relaxation's first steps, and DFT finished it. No distortion of lower symmetry was looked for, except any that an order of spins or orbitals brings, so the crystal may be unstable against one.", "The hull is built from a list of measured and predicted phases of these elements, in the same method. Most of those were relaxed by a learned potential and then loosely by DFT, which in a few left the potential's cell as it was.", "The energies of the metals with a U, and of O₂, F₂ and Cl₂, each have a shift that is fitted to measured formation enthalpies.", "A label such as K1 counts that element's sites, in the structure's order.", "The formation energy is relative to bcc K, Cu's fitted energy, H₂ molecules, black P (measured enthalpies usually start from red P or else from white P, which lies higher) and O₂'s fitted energy.", "Our list of phases has no other structure of this formula, so none was compared.", "Its gap is called direct or indirect in the zone of the magnetic cell, which is twice as large as the crystal's primitive cell and folds its bands.", "In our tests on ten oxides and oxychlorides of divalent Cu, the gap in r²SCAN with a U missed measured ones by 0.4 eV on average, and was from 1.0 too narrow to 0.4 too wide.", "r²SCAN+U can choose the wrong magnetic order, or give one to a crystal that really has none."], "caution": "Some of these results are doubtful; see the notes after them.", "values": {"formation_energy_eV_per_atom": -2.199, "energy_above_hull_meV_per_atom": 0, "band_gap_eV": 2.69, "gap_is_direct": false, "least_direct_gap_eV": 2.73, "density_g_per_cm3": 3.05, "volume_Å3_per_atom": 13.46, "magnetic_order": "antiferromagnetic", "kind_of_order_is_decided_in_this_method": true, "net_moment_μB_per_formula_unit": 0.0, "dimensions_of_bonding": 3, "is_polar": false, "nearest_neighbours_Å": {"H–O": 1.2, "P–O": 1.5, "Cu–O": 1.95, "K–O": 2.71}, "neighbours": {"K1": "12 O at 2.71 to 3.51 Å", "K2": "10 O (9 at 2.75 to 3.00 and 1 at 3.39 Å) [1 more O at 3.81 Å]", "Cu": "5 O (4 at 1.95 to 1.99 and 1 at 2.25 Å) [CuO₅ square pyramid]", "H": "2 O at 1.20 Å (180° apart)", "P1 and P2": "4 O at 1.50 to 1.62 Å", "O1": "1 P at 1.52 Å, 1 Cu at 1.96 Å (P–O–Cu 126°) and 2 K at 2.86 and 3.39 Å", "O2 and O4": "1 P at 1.53 to 1.54 Å, 1 Cu at 1.99 Å (P–O–Cu 126 to 129°) and 3 K at 2.84 to 2.95 Å", "O3": "1 P at 1.51 Å, 1 Cu at 1.95 Å (P–O–Cu 128°) and 1 K at 2.71 Å", "O5": "1 P at 1.50 Å, 1 Cu at 2.25 Å (P–O–Cu 131°) and 3 K (2 at 2.75 and 1 at 3.00 Å)", "O6": "2 P at 1.62 Å (119° apart) and 1 K at 3.22 Å", "O7": "1 H at 1.20 Å, 1 P at 1.53 Å and 3 K (1 at 2.97, 1 at 3.15 and 1 at 3.51 Å)"}, "shortest_distances_of_other_pairs_Å": {"K–P": 3.33, "K–K": 3.46, "K–Cu": 3.53}, "lowest_mixture_of_other_formulas": [{"formula": "K2CuP2O7", "space_group": "Pnma", "share_of_atoms": 0.5, "formation_energy_eV_per_atom": -2.29, "structure_is_from": "the Materials Project"}, {"formula": "Cu2P2O7", "space_group": "C2/c", "share_of_atoms": 0.229, "formation_energy_eV_per_atom": -1.918, "structure_is_from": "the Materials Project"}, {"formula": "KH2PO4", "space_group": "Fdd2", "share_of_atoms": 0.167, "formation_energy_eV_per_atom": -2.038, "structure_is_from": "the Materials Project"}, {"formula": "KPO3", "space_group": "P2_1/c", "share_of_atoms": 0.104, "formation_energy_eV_per_atom": -2.539, "structure_is_from": "the Materials Project"}], "energy_above_that_mixture_meV_per_atom": -10}, "structure": {"cell": {"a": 5.271, "b": 5.534, "c": 12.726, "alpha": 90.58, "beta": 100.43, "gamma": 117.17}, "sites": [["K", "1a", 0, 0, 0], ["K", "2i", 0.2034, 0.8511, 0.5638], ["Cu", "2i", 0.0273, 0.7716, 0.2802], ["H", "1e", 0.5, 0.5, 0], ["P", "2i", 0.4122, 0.4661, 0.3409], ["P", "2i", 0.4391, 0.7062, 0.1482], ["O", "2i", 0.2353, 0.1162, 0.8101], ["O", "2i", 0.2543, 0.3779, 0.6231], ["O", "2i", 0.2561, 0.8397, 0.1694], ["O", "2i", 0.2692, 0.6345, 0.3733], ["O", "2i", 0.2861, 0.1834, 0.3761], ["O", "2i", 0.3445, 0.4343, 0.2106], ["O", "2i", 0.3645, 0.6023, 0.0292]], "relaxed_in": "r²SCAN+U (U = 3 eV on Cu)", "before_relaxation": {"source": "a calculated one from the Materials Project", "space_group": "P-1", "cell": {"a": 5.262, "b": 5.521, "c": 12.691, "alpha": 90.6, "beta": 100.44, "gamma": 117.17}, "sites": [["K", "1a", 0, 0, 0], ["K", "2i", 0.2027, 0.8498, 0.5634], ["Cu", "2i", 0.0278, 0.7735, 0.2799], ["H", "1e", 0.5, 0.5, 0], ["P", "2i", 0.4137, 0.469, 0.341], ["P", "2i", 0.4407, 0.7097, 0.1481], ["O", "2i", 0.2338, 0.112, 0.8097], ["O", "2i", 0.2525, 0.3749, 0.6232], ["O", "2i", 0.2574, 0.843, 0.1693], ["O", "2i", 0.271, 0.638, 0.3732], ["O", "2i", 0.2876, 0.1867, 0.3763], ["O", "2i", 0.3465, 0.4382, 0.2106], ["O", "2i", 0.3669, 0.6057, 0.0292]]}}, "notes_on_the_results": {"notes": ["The relaxed crystal is itself among the listed phases, one from the Materials Project, and the Materials Project or the COD lists a sample in its space group.", "Occupations of the d shells' natural orbitals, out of 1 for each spin, with U = 3 eV on Cu: Cu, majority 1.00 × 3, 0.99 × 2 and minority 1.00 × 3, 0.99, 0.27.", "The electrons with a U may settle in several states, and this is the lowest that a search found in this cell."]}, "run_times": {"relaxation_and_ground_state": ["The learned potential PET-MAD, first guess at the structure, which DFT may not use (24 atoms): 14 s on 4 vCPUs (AMD EPYC).", "r²SCAN+U single point, 28 runs (spin-polarised): from 8 s (48 atoms, 12 k-points, light settings) to 48 s (48 atoms, 80 k-points) on 16 vCPUs (AMD EPYC), summing to 8.5 min.", "r²SCAN+U single point (24 atoms, 32 k-points, light settings): 15 s on 4 vCPUs (AMD EPYC).", "r²SCAN+U search for the lowest filling of the orbitals, 2 runs (spin-polarised, light settings): 48 s (48 atoms, 4 k-points) and 2.5 min (24 atoms, 12 k-points) on 4 vCPUs (AMD EPYC).", "r²SCAN+U relaxation (24 atoms, 32 k-points, spin-polarised, 9 steps): 33 s on 16 vCPUs (AMD EPYC).", "r²SCAN+U single point with band energies, 2 runs (48 atoms, 80 k-points, spin-polarised): 92 s (bands at 14 k-points) and 2.3 min (bands at 80 k-points) on 16 vCPUs (AMD EPYC).", "Together these used 3.7 vCPU-hours."]}}